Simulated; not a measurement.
{"formula": "Hf2IrCu", "space_group": "P4/mmm", "property": "orbital make-up of the electronic states", "method": {"name": "r²SCAN, with Löwdin's projections of the states", "program": "our DFT code", "known_error": "In our tests on 61 crystals, our DFT code and VASP agreed within 0.05 eV on a centre and 1 point on a share nine times in ten, but another choice of orbitals often changes a share by 10 to 60% of itself, and typically moves a centre by 0.1 eV, or by 0.3 for an early metal's d and 0.7 for a metal's p."}, "notes": ["Our DFT code projects the states on free atoms' orbitals, made orthogonal by Löwdin's method, and our own script averages over energy, so counts and shares are approximate.", "A shell's centre is the mean energy of the middle 80% of its filled states, over all its element's atoms, and its marks are the means around their 10% and 90% points. Its count includes its share of the bonds, so a formally empty shell has one too.", "Energies are from the Fermi level, and states are counted down to −12 eV, or −17 for Hf 5d. A shell may have gaps between its marks, so its centre is a mean and needn't be a level. Weight in a distant band can pull a mark far out, and the centre too.", "Densities of states are of both spins, and are converged to about 5%, except beside narrow peaks and in dips. Those at the Fermi level are averaged over about 0.1 eV, so beside a steep edge they take in its tail.", "The rest of the states lies in shells that aren't named, such as most elements' outer s, or in no orbital, as between the atoms. Most metals' empty p shells aren't projected on, so their neighbours' counts and shares take in part of that weight.", "These states are calculated without spin–orbit coupling, which would split Hf 5d and Ir 5d."], "structure": {"cell": {"a": 4.687, "c": 3.11}, "sites": [["Hf", "2e", 0, 0.5, 0.5], ["Ir", "1a", 0, 0, 0], ["Cu", "1c", 0.5, 0.5, 0]], "relaxed_in": "r²SCAN", "starting_structure": "a calculated one from the Alexandria database"}, "values": {"filled_shells": {"Hf 5d": {"electrons_per_atom": 3.1, "centre_eV": -2.91, "lower_mark_eV": -5.4, "upper_mark_eV": -0.4}, "Ir 5d": {"electrons_per_atom": 7.9, "centre_eV": -3.72, "lower_mark_eV": -5.2, "upper_mark_eV": -2.2}, "Cu 3d": {"electrons_per_atom": 9.7, "centre_eV": -3.4, "lower_mark_eV": -4.2, "upper_mark_eV": -2.4}}, "states_at_the_fermi_level_per_eV_per_atom": 0.7, "mean_states_per_eV_per_atom_in_ranges_from_the_fermi_level": {"−1.5 to 0 eV": 0.57, "−0.3 to 0 eV": 0.72, "0 to 0.3 eV": 0.43, "0 to 1.5 eV": 0.81}, "shares_at_the_fermi_level_percent": {"Hf 5d": 65, "Cu 3d": 8, "Ir 5d": 7, "the rest": 20}, "states_at_the_fermi_level_per_eV_per_atom_of_its_element": {"Hf 5d": 0.9, "Ir 5d": 0.19, "Cu 3d": 0.23}}, "ground_state": {"method": "r²SCAN", "program": "our DFT code", "energy_above_hull_meV_per_atom": 62, "magnetic_order": "none"}, "notes_on_the_results": {"notes": ["Within 1.5 eV of the Fermi level the density of states, per eV and atom and averaged over about 0.1 eV, is highest (1.29) at +1.25 eV. Within 1.5 eV of the Fermi level it is lowest (0.40) at +0.20 eV.", "The remaining notes are on the crystal's structure and ground state.", "The crystal lies 62 meV per atom above another structure of this formula, one built by analogy with a form of Hf₂IrGa, in space group P2_1/m."]}, "run_times": {"this_property": ["Our DFT code, r²SCAN single point with density of states (4 atoms, 704 k-points, 4,116-point k-mesh for the density of states): 41 s on 4 vCPUs (Intel Xeon)."]}}